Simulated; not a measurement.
{"formula": "ZnCr2O4", "space_group": "Fd-3m", "property": "the electronic and static permittivities, Born charges and optical vibrations at Γ", "method": {"name": "the dielectric response, starting from the crystal as relaxed in RPBE", "program": "our DFT code", "run_in": "RPBE", "as_run": ["Our DFT code calculated the response to a field and the vibrations at Γ by perturbation theory in RPBE, for the relaxed crystal, in its magnetic order and averaged over that order's domains."], "by_quantity": ["birefringence: RPBE, of the electrons alone, at long wavelengths; in size", "refractive index: RPBE, of the electrons alone, at long wavelengths"], "in_general": "Perturbation theory gives the electronic permittivity and, except in most magnets, the Born charges. Where it can't take the ground state's functional, another stands in. Harmonic vibrations give the ions' part. Against measurements, r²SCAN's electronic permittivity was typically 5% off (HSE06's 2%), at worst 31% high or 66% low, and the top frequency 3%. Across 120 crystals, r²SCAN's static permittivity was typically 4% off below 20, and 21% above. Our DFT code gives the electrons' response and force constants. A repeat uses VASP. Our own scripts take slopes where runs give only forces or Berry phases, impose symmetry and sum rules, find the modes, and apply Gonze and Lee's formulas."}, "notes": ["Our DFT code calculated the response to a field and the vibrations at Γ by perturbation theory in RPBE, for the relaxed crystal, in its magnetic order and averaged over that order's domains."], "structure": {"origin_choice": 2, "cell": {"a": 8.468}, "sites": [["Zn", "8a", 0.125, 0.125, 0.125], ["Cr", "16d", 0.5, 0.5, 0.5], ["O", "32e", 0.2618, 0.2618, 0.2618]], "relaxed_in": "RPBE", "starting_structure": "a measured one from the Crystallography Open Database"}, "values": {"electronic_permittivity": 5.87, "static_permittivity": 11.7, "refractive_index": 2.422, "birefringence": 0, "lowest_optical_vibration_at_Γ_in_cm⁻¹": 165, "highest_vibration_at_Γ_without_the_longitudinal_shift_in_cm⁻¹": 626, "highest_vibration_at_Γ_with_the_longitudinal_shift_in_cm⁻¹": 627}, "notes_on_the_results": {"notes": ["Electronic permittivity ε∞, with the ions held: 5.87. Well below the gap and above the vibrations, the mean gives a refractive index of 2.422.", "Born charges in e, as means over directions: Zn +2.38, Cr +2.96 (principal values +2.28, +2.28 and +4.32), O −2.07.", "Static permittivity, with the ions free and the cell held: 11.7. Of the 5.81 that the ions add to the mean, 3.80 comes from the vibration at 440 cm⁻¹ (kinetic energy 67% O and 33% Cr), 0.82 from that at 165 cm⁻¹ (56% Zn, 31% Cr and 13% O) and 0.62 from that at 323 cm⁻¹ (69% Cr, 16% Zn and 15% O). The polar vibrations' mean frequency, weighted by what each adds and taken over inverse squares, is 317 cm⁻¹.", "Optical vibrations at Γ, without the longitudinal shift, in cm⁻¹: 165* (×3), 168 (×3), 199 (×3), 271 (×2), 323* (×3), 393 (×3), 398, 410 (×3), 411 (×2), 440* (×3), 445 (×2), 456 (×3), 548 (×3), 550* (×3), 596, 626. Those marked * are infrared-active. The lowest one's kinetic energy is 56% Zn, 31% Cr and 13% O, and the highest one's 100% O. With the field that a long polar wave brings, the highest frequency in any direction is 627 cm⁻¹, and that vibration's kinetic energy is 72% O and 26% Cr."]}, "run_times": {"this_calculation": ["Our DFT code, RPBE DFPT Γ-point phonons, permittivity and Born charges with their ground state (28 atoms, 64 k-points, 64-point k-mesh for the field's response in a reduced basis, spin-polarised): 17 min on 16 vCPUs (Intel Xeon)."]}}